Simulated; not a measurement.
{"formula": "Ca3In2Si3O12", "space_group": "Ia-3d", "property": "orbital make-up of the electronic states", "method": {"name": "r²SCAN, with Löwdin's projections of the states", "program": "our DFT code", "known_error": "In our tests on 61 crystals, our DFT code and VASP agreed within 0.05 eV on a centre and 1 point on a share nine times in ten, but another choice of orbitals often changes a share by 10 to 60% of itself, and typically moves a centre by 0.1 eV, or by 0.3 for an early metal's d and 0.7 for a metal's p."}, "notes": ["Our DFT code projects the states on free atoms' orbitals, made orthogonal by Löwdin's method, and our own script averages over energy, so counts and shares are approximate.", "A shell's centre is the mean energy of the middle 80% of its filled states, over all its element's atoms, and its marks are the means around their 10% and 90% points. Its count includes its share of the bonds, so a formally empty shell has one too.", "What a shell has below the lowest energy that is counted, as in the 2s bands of N, O and F, is left out, so its count can be short.", "Energies are from the valence-band top, and states are counted down to −12 eV, or −17 for In 5s. A shell may have gaps between its marks, so its centre is a mean and needn't be a level. Weight in a distant band can pull a mark far out, and the centre too.", "The shares of the highest filled and the lowest empty state are means over any states that are degenerate with them. Those within 0.3 eV can differ, since a flatter band nearby can outweigh that state.", "The empty d shell of Ca is projected on for the shares, and not for the counts.", "The d shell of Ca is wide enough to take in part of the neighbours' states, so its weight in the filled states can be too high.", "These states are calculated without spin–orbit coupling, which would split In 5p.", "The remaining notes are on the crystal's structure and ground state.", "The gap in r²SCAN is typically 20 to 30% too narrow, by our tests."], "caution": "Some of these results are doubtful; see the notes after them.", "structure": {"cell": {"a": 12.331}, "sites": [["Ca", "24c", 0.125, 0, 0.25], ["In", "16a", 0, 0, 0], ["Si", "24d", 0.375, 0, 0.25], ["O", "96h", 0.0404, 0.0528, 0.6611]], "relaxed_in": "r²SCAN", "starting_structure": "a calculated one from the Materials Project"}, "values": {"filled_shells": {"In 5s": {"electrons_per_atom": 0.5, "centre_eV": -5.35, "lower_mark_eV": -6.6, "upper_mark_eV": -2.6}, "In 5p": {"electrons_per_atom": 0.7, "centre_eV": -3.57, "lower_mark_eV": -5.6, "upper_mark_eV": -1.7}, "Si 3p": {"electrons_per_atom": 0.9, "centre_eV": -3.63, "lower_mark_eV": -4.9, "upper_mark_eV": -2.0}, "O 2p": {"electrons_per_atom": 5.2, "centre_eV": -2.03, "lower_mark_eV": -4.8, "upper_mark_eV": -0.3}}, "shares_within_0.3_eV_of_the_valence_band_top_percent": {"O 2p": 95, "Ca 3d": 2, "the rest": 2}, "shares_within_0.3_eV_of_the_conduction_band_bottom_percent": {"In 5s": 19, "Ca 3d": 10, "O 2p": 7, "In 5p": 1, "the rest": 63}, "shares_of_the_highest_filled_state_percent": {"O 2p": 95, "Ca 3d": 2, "Si 3p": 1, "the rest": 3}, "shares_of_the_lowest_empty_state_percent": {"In 5s": 19, "Ca 3d": 9, "O 2p": 5, "the rest": 67}}, "ground_state": {"method": "r²SCAN", "program": "our DFT code", "energy_above_hull_meV_per_atom": 0, "magnetic_order": "none"}, "notes_on_the_results": {"notes": ["The rest of the states lies in shells that aren't named, such as most elements' outer s, or in no orbital, as between the atoms. At the conduction-band bottom it is so large that the named shells are a poor description. Most metals' empty p shells aren't projected on, so their neighbours' counts and shares take in part of that weight."]}, "run_times": {"this_property": ["Our DFT code, r²SCAN single point with density of states, 2 runs (80 atoms, 3×3×3 k-mesh, 7×7×7 k-mesh for the density of states): 1.7 to 2.1 min each on 16 vCPUs (AMD EPYC).", "Of these, the runs added for the analysis of the shells (methods run: r²SCAN) used 34 vCPU-minutes.", "Of these, the runs added for the analysis of the band edges (methods run: r²SCAN) used 27 vCPU-minutes.", "A calculation may also rest on runs that weren't added for it."]}}